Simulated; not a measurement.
{"formula": "Rb2PbU3O12", "space_group": "R-3m", "property": "relaxed structure and formation energy", "method": {"name": "r²SCAN", "program": "dft", "known_error": "On compounds of Pa to Cm in our tests, with or without rVV10, it missed over 50 measured formation enthalpies by 0.07 to 0.08 eV per atom and 147 volumes by 2.2% on average. Its competing phases and elements may have used any of our builds. Put on one zero, their energies agreed within 0.13 meV per atom in nine of ten, but about one magnetic run in fifty ended in another state."}, "notes": ["A learned potential took the relaxation's first steps, and DFT finished it. No distortion of lower symmetry was looked for, except any that an order of spins or orbitals brings, so the crystal may be unstable against one.", "The values with spin–orbit coupling rest on a further run, with no atom moved. All the others leave it out. With Pa to Cm we haven't tested the coupling's effect on the formation energy against measurement, and it can differ much between functionals and between programs.", "The hull is built from a list of measured and predicted phases of these elements, in the same method. Most of those were relaxed by a learned potential and then loosely by DFT, which in a few left the potential's cell as it was.", "In our tests the cohesive energies of Th to Cm missed by up to 1 eV per atom.", "Without spin–orbit coupling, which lowers free atoms of Tl, Pb, Bi and Po, the cohesive energy is too high.", "A label such as O1 counts that element's sites, in the structure's order.", "The formation energy is relative to bcc Rb, fcc Pb, α-U and O₂ molecules.", "Our list of phases has no other structure of this formula, so none was compared.", "Uranium has no stable isotope, so this crystal is radioactive.", "Where empty 5f levels set the gap, that in r²SCAN can be far narrower than a hybrid functional's, and we haven't tested it against measurement.", "With spin–orbit coupling a gap in r²SCAN is usually too narrow, so it needn't be nearer the real one than the gap without."], "structure": {"cell": {"a": 7.956, "c": 18.795}, "sites": [["Rb", "6c", 0, 0, 0.3786], ["Pb", "3a", 0, 0, 0], ["U", "9d", 0.5, 0, 0.5], ["O", "18h", 0.1273, 0.8727, 0.1856], ["O", "18h", 0.1308, 0.8692, 0.9363]], "relaxed_in": "r²SCAN", "before_relaxation": {"source": "a calculated one from the Alexandria database", "space_group": "R-3m", "cell": {"a": 8.01, "c": 19.049}, "sites": [["Rb", "6c", 0, 0, 0.376], ["Pb", "3a", 0, 0, 0], ["U", "9d", 0.5, 0, 0.5], ["O", "18h", 0.1268, 0.8732, 0.1842], ["O", "18h", 0.1324, 0.8676, 0.936]]}}, "values": {"formation_energy_eV_per_atom": -2.719, "energy_above_hull_meV_per_atom": 47, "cohesive_energy_eV_per_atom": 5.76, "band_gap_eV": 2.15, "gap_is_direct": false, "least_direct_gap_eV": 2.17, "density_g_per_cm3": 6.21, "volume_Å3_per_atom": 19.08, "magnetic_order": "none", "formation_energy_with_spin_orbit_eV_per_atom": -2.748, "band_gap_with_spin_orbit_eV": 1.75, "least_direct_gap_with_spin_orbit_eV": 1.75, "dimensions_of_bonding": 3, "is_polar": false, "nearest_neighbours_Å": {"U–O": 2.0, "Pb–O": 2.16, "Rb–O": 3.43}, "neighbours": {"Rb": "9 O (3 at 3.43, 3 at 3.46 and 3 at 3.88 Å) [9 more O at 4.02 to 4.03 Å]", "Pb": "6 O at 2.16 Å [PbO₆ octahedron]", "U": "6 O (2 at 2.00 and 4 at 2.11 Å) [UO₆ octahedron]", "O1": "2 U at 2.11 Å (141° apart) and 2 Rb at 3.43 and 3.88 Å", "O2": "1 U at 2.00 Å, 1 Pb at 2.16 Å and 1 Rb at 3.46 Å"}, "shortest_distances_of_other_pairs_Å": {"Pb–U": 3.88, "U–U": 3.98}, "lowest_mixture_of_other_formulas": [{"formula": "Rb2PbU3O11", "space_group": "R-3c", "share_of_atoms": 0.944, "formation_energy_eV_per_atom": -2.928, "structure_is_by_analogy": true}, {"formula": "O2", "space_group": "C2/m", "share_of_atoms": 0.056, "formation_energy_eV_per_atom": -0.028, "structure_is_from": "the Materials Project"}], "energy_above_that_mixture_meV_per_atom": 47}, "notes_on_the_results": {"notes": ["Through its 6 O, Pb shares corners with 6 U. Through its 6 O, U shares corners with 2 Pb and 4 U (U–O–U 141°). That count leaves out Rb.", "No moments survive from a start with parallel spins.", "The band gap is indirect, from Γ to the zone-boundary point k = (0, 0, 1.5). The least direct gap lies at the zone-boundary point k = (0, 0, 1.5). Here k is in the reciprocal axes of the conventional cell."]}, "run_times": {"relaxation_and_ground_state": ["The learned potential PET-OMat, first guess at the structure, which DFT may not use (18 atoms): 12 s on 4 vCPUs (Intel Xeon).", "r²SCAN single point, 3 runs (18 atoms): from 13 s (3×3×3 k-mesh) to 31 s (5×5×5 k-mesh) on 4 vCPUs (Intel Xeon), summing to 69 s.", "r²SCAN relaxation (18 atoms, 3×3×3 k-mesh, 8 steps): 1.8 min on 4 vCPUs (Intel Xeon).", "r²SCAN single point with band energies (18 atoms, 3×3×3 k-mesh, bands at 40 k-points): 9 s on 16 vCPUs (Intel Xeon).", "r²SCAN single point with band energies (18 atoms, 3×3×3 k-mesh, bands at 14 k-points): 20 s on 4 vCPUs (Intel Xeon).", "r²SCAN+SOC single point with band energies, 2 runs (18 atoms, 3×3×3 k-mesh): 15 s (bands at 6 k-points) and 17 s (with a search for the band edges over many further k-points) on 16 vCPUs (Intel Xeon).", "Together these used 25 vCPU-minutes."]}}